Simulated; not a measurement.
{"formula": "SrPd2SnSb", "space_group": "P4/nmm", "property": "plasma frequency and Fermi velocity", "method": {"name": "r²SCAN", "program": "The DFT code and BoltzTraP2 26.3.1", "known_error": "In our tests on 28 metals, its plasma frequencies missed the measured ones by 13% in the median and were mostly too high, most of all in the magnets Fe and FeSn, at 1.7 and 2.6 times the measured."}, "notes": ["BoltzTraP2 interpolated the bands from 5061 irreducible k-points. The sums over the Fermi surface are at 300 K, without spin–orbit coupling. The plasma frequency is Drude's, unscreened. All electrons are taken to have one mean free path λ, which isn't calculated. Correlations that make electrons heavier are left out."], "values": {"plasma_frequency_eV": 5.0, "rms_fermi_velocity_1e5_m_per_s": 6.8, "resistivity_times_mean_free_path_1e-16_ohm_m2": 13.9, "lowest_plasma_frequency_eV": 4.39, "highest_plasma_frequency_eV": 5.29, "resistivity_times_mean_free_path_along_best_axis_1e-16_ohm_m2": 12.5, "resistivity_times_mean_free_path_along_worst_axis_1e-16_ohm_m2": 17.7}, "structure": {"origin_choice": 2, "cell": {"a": 4.593, "c": 10.965}, "sites": [["Sr", "2c", 0.25, 0.25, 0.2416], ["Pd", "2a", 0.75, 0.25, 0], ["Pd", "2c", 0.25, 0.25, 0.6313], ["Sn", "2b", 0.75, 0.25, 0.5], ["Sb", "2c", 0.25, 0.25, 0.8726]], "relaxed_in": "r²SCAN", "starting_structure": "a calculated one from the Open Quantum Materials Database"}, "ground_state": {"method": "r²SCAN", "program": "dft", "energy_above_hull_meV_per_atom": 0, "magnetic_order": "none"}, "notes_on_the_results": {"notes": ["The plasma frequency is 5.29 eV in the ab plane and 4.39 along c, with a root mean square of 5.00. On their own k-mesh, these sums have 0.48 states per eV and atom at the Fermi level.", "The resistivity times λ is 12.5 × 10⁻¹⁶ Ω m² in the ab plane and 17.7 along c, with a harmonic mean of 13.9.", "The remaining notes are on the crystal's structure and ground state.", "The crystal's relaxation began in space group P2_1/m with 10 atoms in the primitive cell, and ended within 0.03 Å of the higher symmetry of space group P4/nmm."]}, "run_times": {"this_property": ["r²SCAN single point with band energies, 13 runs (10 atoms, 196 k-points): from 12 s (bands at 88 k-points) to 56 s (bands at 320 k-points) on 16 vCPUs (AMD EPYC), summing to 6.6 min.", "BoltzTraP2, band interpolation and Boltzmann transport, 4 runs (10 atoms, 7 bands): from 7 s (88 irreducible k-points) to 18 s (1,786 irreducible k-points) on 4 vCPUs (Intel Xeon), summing to 41 s.", "BoltzTraP2, band interpolation and Boltzmann transport (10 atoms, 7 bands, 5,061 irreducible k-points): 66 s on 32 vCPUs (AMD EPYC).", "Together these used 2.4 vCPU-hours."]}}